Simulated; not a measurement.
{"formula": "FrZnMnF6", "space_group": "Imma", "property": "magnetic ground state among collinear orders", "method": {"name": "r²SCAN+U (U = 1.7 eV on Mn)", "program": "dft", "known_error": "On oxides and halides with a U in our tests, it told rightly whether a magnet has a net moment or is an antiferromagnet in 158 of 184, missed measured ordered moments by 0.3 μB on average, and gave an order to 10 of 11 that really have none."}, "notes": ["The moments are spins alone, and a site's is that within a sphere whose radius is about 0.4 of its atom's shortest bond.", "The values with spin–orbit coupling rest on a further run, with no atom moved and the spins started along c. All the others leave it out.", "Nearly all the compounds of Fr from which the hull is built are copies of like elements' compounds, so a missing competing phase is likelier than usual.", "In our tests on five chlorides and bromides, the gap in r²SCAN with a U was up to 1.5 eV too narrow. We have tested no fluoride, whose gap may be several eV too narrow."], "caution": "Some of these results are doubtful; see the notes after them.", "structure": {"cell": {"a": 7.195, "b": 7.709, "c": 10.321}, "sites": [["Fr", "4e", 0, 0.25, 0.6215], ["Zn", "4c", 0.25, 0.25, 0.25], ["Mn", "4a", 0, 0, 0], ["F", "4e", 0, 0.25, 0.3214], ["F", "4e", 0, 0.25, 0.9233], ["F", "16j", 0.1862, 0.0576, 0.1192]], "relaxed_in": "r²SCAN+U (U = 1.7 eV on Mn)", "starting_structure": "a guess, made by putting other elements into a known structure and scaling its cell"}, "values": {"magnetic_order": "antiferromagnetic", "kind_of_order_is_decided_in_this_method": true, "net_moment_μB_per_formula_unit": 0.0, "site_moments_μB": {"Mn": [3.31, -3.31]}, "with_spin_orbit": {"sizes_of_spin_moments_μB": {"Mn": 3.31}}, "without_it_on_the_same_k_points": {"sizes_of_spin_moments_μB": {"Mn": 3.31}}, "list_of_orders": [{"order": "the ground state's order (spins opposed in all of the Mn–Mn pairs at 3.85 Å, none at 6.29 Å and none at 7.19 Å)", "energy_meV_per_magnetic_atom": -23}, {"order": "spins opposed in all of the Mn–Mn pairs at 3.85 Å, half at 6.29 Å and all at 7.19 Å", "energy_meV_per_magnetic_atom": -23}, {"order": "spins opposed in all of the Mn–Mn pairs at 3.85 Å, all at 6.29 Å and none at 7.19 Å", "energy_meV_per_magnetic_atom": -22}, {"order": "spins opposed in half of the Mn–Mn pairs at 3.85 Å, half at 6.29 Å and all at 7.19 Å", "energy_meV_per_magnetic_atom": -11.4}, {"order": "parallel spins", "energy_meV_per_magnetic_atom": 0}]}, "ground_state": {"method": "r²SCAN+U", "program": "dft", "energy_above_hull_meV_per_atom": 0}, "notes_on_the_results": {"notes": ["By their coarse meshes of k-points, the list's energies can be several meV off.", "Spins are opposed in all of the Mn–Mn pairs at 3.85 Å. The spins form alternating (010) layers, 3.9 Å apart.", "This is the lowest state found from eight collinear starts. The list's distances and energies, per Mn, are from rougher runs with fewer k-points, on the structure relaxed from parallel spins. With the full k-points, and relaxed only where that promised a gain, this state lies 23 meV per Mn below parallel spins. Relaxing this order promised next to no gain, so its structure is the one to which the parallel start relaxed. The list leaves out further states, from −11.4 up.", "The electrons with a U may settle in several states, and this is the lowest that a search found in this cell."]}}